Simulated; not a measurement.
{"step": "N(CH3)2* → CH3NCH2* + H*", "face": "TaSi₂(10-12)", "about": "Part of a network of reactions for the thermal atomic layer deposition of TaSi2 on itself. The slab was cut from the crystal at rev-vdW-DF2's lattice (a = 4.800, c = 6.586 Å), and is 7.6 Å thick, with its lowest 52% of atoms held and Si outermost. In rev-vdW-DF2 it had the lowest surface energy of 24 endings of 6 low-index faces that aren't polar, each in its smallest cell, at chemical potentials midway between those of the film's equilibria with its two neighbouring solids. In rev-vdW-DF2's tests of this slab with Cl, CO and an adatom, a finer k-mesh than the energies' moved an energy of adsorption by up to 0.009 eV (0.6%), a wider cell (where the site was the same) by 0.01 eV (0.7%), and more held layers by 0.06 eV (3.8%), where the percentages are of those energies' mean size.", "method": "Plane-wave PAW DFT in our DFT code. rev-vdW-DF2 made the structures and vibrations, from starts that learned potentials proposed, and r²SCAN+rVV10, optB88-vdW and RPBE are single points on those structures. optB88-vdW is close kin to rev-vdW-DF2, so their agreement shows little, and RPBE has no dispersion, so it binds large fragments too weakly. A star marks what is adsorbed. Each fragment is alone in its cell on a clean face, where a film that grows is crowded and rough. Energies are electronic, with no zero-point energy unless they say so. The slab is Ta27Si60, with its lowest 45 atoms held, in a cell of 1.53 nm² by 25 Å, with a dipole correction. Its k-mesh is 2×2 shifted for structures and 3×3 shifted for energies, which are extrapolated from a Gaussian smearing of 0.2 eV. Each energy had a search for lower electronic states. rev-vdW-DF2's also tested for a magnet, and the other methods have spin only where it found one. Wavenumbers are with the slab held still, so by the reduced mass the stretch of a bond to one of its atoms is too low, by up to about half where that atom is much the lighter. Reactants and products are each at their lowest found, and apart, from runs that aren't among those timed here. Atoms count as bonded within 1.22 times the sum of their covalent radii plus 0.1 Å, and hollows of different stacking aren't told apart.", "search": "The learned potential PET-MAD began 18 scans and 40 guesses with the bonds half made, and refined the lowest, which it also tried at 24 other places. Another learned potential climbed from 32 copies of the lowest tops. DFT tried 4 of the lowest paths, and a lower one may exist. Moves between sites and conformers are taken to be faster than the step. One calculator jumped between all these structures, which is the likely cause of any warning on its trajectory's energy.", "known_errors": ["Against 15 barriers of small molecules on Ru, Rh, Ir and NiAl, derived from measurements (three are those of functionals that match molecular beams, one of them RPBE), the mean absolute error was 0.41 eV (46% of the mean size) in rev-vdW-DF2, 0.50 (55%) in r²SCAN+rVV10, 0.35 (39%) in optB88-vdW and 0.16 (18%) in RPBE. On average rev-vdW-DF2 put the 7 from the gas 0.56 eV (77%) too low, the 5 splittings on the surface 0.29 eV (31%) too low and the 3 recombinations 0.28 eV (22%) too high. In rev-vdW-DF2, 29 differences between them of over 0.2 eV (0.87 on average) were 58% off, and 86% had the right sign. So rev-vdW-DF2 missed our pass mark (0.2 eV and 25%, with differences under 50% off and 85% right in sign). RPBE met it. Trends between faces are barely tested. No measured case had a halogen, a precursor or a large ligand, or was on Mo or a silicide.", "A random 162 steps were searched again on PET-MAD alone, about three times as hard and from another seed. In rev-vdW-DF2 its top was over 0.1 eV lower (about 14% of a typical barrier) in 24, and that much higher in 11. Only 10 of the lower ones were converged saddles that lead to the products, and those were at most 0.5 eV lower.", "As a test of the program alone, VASP made r²SCAN+rVV10 single points on the same structures for 1099 steps of smaller fragments without spin. Its barriers differed from our DFT code's by a mean 0.004 eV (0.6% of their mean size), and by at most 0.03."], "outcome": "The top is a saddle that was converged on DFT's forces, with a negative curvature along its mode. DFT relaxations from its two sides gave the structures before and after it. Those could stop at 0.05 eV/Å, so either may be a shelf and no true minimum.", "top_above_the_reactants_eV": {"rev-vdW-DF2": 1.52, "r²SCAN+rVV10": 1.64, "optB88-vdW": 1.57, "RPBE": 1.57, "range": "0.12 eV, 8% of their mean size (0.12 eV without RPBE)"}, "reaction_energy_eV": {"rev-vdW-DF2": 0.21, "r²SCAN+rVV10": 0.21, "optB88-vdW": 0.22, "RPBE": 0.33, "range": "0.12 eV, 49% of their mean size (0.01 eV without RPBE)", "signs": "agree"}, "rates": {"about": "By transition-state theory, at kT/h over the highest in free energy of the top and the two sides, with no tunnelling, diffusion or count of equivalent paths. Where two fragments meet, a constant is per site, and is to be multiplied by both coverages. The adsorbate's atoms vibrate harmonically on a rigid slab, with imaginary modes and those under 50 cm⁻¹ raised to that, which understates the entropy of what is loosely bound.", "°C": [200, 300, 400], "forward": {"rev-vdW-DF2_zero_point_change_to_the_top_eV": -0.23, "rev-vdW-DF2_prefactor_over_the_top_at_300_°C_per_s": "2.7e+13", "log10_rate_constant_per_s": {"rev-vdW-DF2": [-0.4, 2.1, 3.9], "r²SCAN+rVV10": [-1.7, 1.0, 3.0], "optB88-vdW": [-0.9, 1.7, 3.5], "RPBE": [-1.0, 1.6, 3.5], "range": [1.3, 1.1, 0.9], "range_without_RPBE": [1.3, 1.1, 0.9]}}, "backward": {"rev-vdW-DF2_zero_point_change_to_the_top_eV": -0.09, "rev-vdW-DF2_prefactor_over_the_top_at_300_°C_per_s": "6.3e+13", "log10_rate_constant_per_s": {"rev-vdW-DF2": [0.7, 3.1, 4.8], "r²SCAN+rVV10": [-0.6, 2.0, 3.8], "optB88-vdW": [0.3, 2.8, 4.5], "RPBE": [1.3, 3.6, 5.2], "range": [1.9, 1.6, 1.4], "range_without_RPBE": [1.3, 1.1, 1.0]}}}, "in_rev-vdW-DF2": {"apart": {"N(CH3)2*": "N to 1 Si and 1 Ta", "CH3NCH2*": "C to 1 Si; N to 1 Si and 1 Ta", "H*": "H to 1 Si and 1 Ta"}, "along_the_path": {"before": {"eV_against_the_top_on_the_structures_mesh": -1.03, "parting_C6–H8_Å": 1.1, "bonded": "N to 1 Si"}, "top": {"eV_against_the_top_on_the_structures_mesh": 0.0, "parting_C6–H8_Å": 1.66, "bonded": "N to 1 Si; C to 1 Ta; H to 2 Ta"}, "after": {"eV_against_the_top_on_the_structures_mesh": -0.55, "parting_C6–H8_Å": 2.81, "bonded": "N to 1 Si; C to 1 Si and 1 Ta; H to 1 Ta; H to 2 Ta"}}, "at_the_top": {"bonds_to_the_slab_Å": {"N5–Si(s)": [1.73], "C6–Ta(s)": [2.45], "H8–Ta(s)": [1.89, 2.11]}, "own_bonds_Å": {"C1–H2": 1.11, "C1–H3": 1.1, "C1–H4": 1.1, "C1–N5": 1.45, "N5–C6": 1.43, "C6–H7": 1.11, "C6–H9": 1.11}, "bader_charge_e": -1.17, "bader_charges_e": {"C1": 0.34, "H2": 0.01, "H3": 0.02, "H4": 0.01, "N5": -1.44, "C6": 0.08, "H7": 0.01, "H8": -0.24, "H9": 0.03}, "work_function_eV": {"clean": 4.94, "with_it": 4.6}, "d_band_centre_of_the_bonded_atoms_when_clean_eV": 0.59, "largest_move_of_a_slab_atom_Å": 0.2, "wavenumbers_cm-1": "875i 59 150 154 201 244 274 371 504 614 695 955 1022 1088 1110 1168 1212 1381 1401 1421 1446 1454 2846 2889 2892 2950 3005", "structure_Å": "C1 0.00 0.00 2.39; H2 -1.04 0.29 2.62; H3 0.60 0.91 2.26; H4 0.40 -0.56 3.25; N5 0.06 -0.80 1.18; C6 -0.75 -1.98 1.08; H7 -1.74 -1.84 1.56; H8 -1.69 -1.86 -0.27; H9 -0.31 -2.90 1.52; Si(s) 0.63 -0.33 -0.38; Ta(s) -0.39 -2.93 -1.15; Ta(s) -3.34 -1.76 -1.58"}}, "run_times": ["a search for a fragment's poses with the learned potential PET-MAD (96 atoms): 478 s on 16 vCPUs (AMD EPYC).", "a search for a step's saddles with the learned potential PET-MAD (96 atoms): 1,071 s on 16 vCPUs (Intel Xeon).", "rev-vdW-DF2 search for a saddle and its ends in our DFT code, with the learned potential PET-MAD choosing the steps, 2 runs (96 atoms): 896 to 1,465 s each on 16 vCPUs (AMD EPYC).", "rev-vdW-DF2 relaxation of a slab in our DFT code (87 atoms): 36 s on 16 vCPUs (AMD EPYC).", "rev-vdW-DF2 single point on a slab in our DFT code, with a search for lower electronic states, 3 runs (87 to 96 atoms): 24 to 358 s each on 16 vCPUs (AMD EPYC).", "r²SCAN+rVV10 single point on a slab in our DFT code, with a search for lower electronic states, 2 runs (87 to 96 atoms): 135 to 213 s each on 16 vCPUs (AMD EPYC).", "optB88-vdW single point on a slab in our DFT code, with a search for lower electronic states, 2 runs (87 to 96 atoms): 43 to 107 s each on 16 vCPUs (AMD EPYC, Intel Xeon).", "RPBE single point on a slab in our DFT code, with a search for lower electronic states, 2 runs (87 to 96 atoms): 48 to 124 s each on 16 vCPUs (AMD EPYC, Intel Xeon).", "searches for saddles and their ends with a learned potential, and not DFT (96 atoms): 8 s on one shared H100.", "rev-vdW-DF2 force constants of an adsorbate by finite differences in our DFT code, 2 runs (96 atoms): 526 to 612 s each on 16 vCPUs (AMD EPYC)."]}